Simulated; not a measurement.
{"formula": "BiMgF6", "space_group": "P-31c", "property": "altermagnetism and spin splitting", "method": {"name": "r²SCAN", "program": "dft", "known_error": "Its classing of a given order agreed with a second analysis for all 137 antiferromagnets in our tests, and r²SCAN overstated the largest splitting by 40% in the one metal that we set against photoemission (Yang et al., arXiv:2405.12575)."}, "notes": ["These values belong to the calculated collinear order, which may well not be the real one, and another order would have others.", "The splittings leave out spin–orbit coupling, and are between each band and the same band of the other spin at its k-point. A mean splitting is over a mesh of 1,009 k-points that is skewed to keep off the planes where symmetry allows no splitting. Bands are paired in order of energy, which understates a splitting where they cross.", "The remaining notes are on the crystal's structure and ground state.", "r²SCAN can choose the wrong magnetic order, or give one to a crystal that really has none."], "caution": "The crystal's structure or ground state is in some doubt; see the notes after the results.", "values": {"is_altermagnet": true, "largest_spin_moment_within_a_sphere_μB": 0.14, "wave_type": "g", "mean_splitting_in_the_top_1_eV_of_filled_states_eV": 0.001, "mean_splitting_in_the_bottom_1_eV_of_empty_states_eV": 0.0, "largest_splitting_in_those_filled_states_eV": 0.003, "is_clearly_below_other_sorts_of_order": false, "best_other_order_less_best_altermagnet_meV_per_magnetic_atom": 0.7}, "structure": {"cell": {"a": 5.136, "c": 9.771}, "sites": [["Bi", "2b", 0, 0, 0], ["Mg", "2c", "1/3", "2/3", 0.25], ["F", "12i", 0.0281, 0.3496, 0.1291]], "relaxed_in": "r²SCAN", "starting_structure": "a calculated one from the Alexandria database"}, "ground_state": {"method": "r²SCAN", "program": "dft", "energy_above_hull_meV_per_atom": 74, "magnetic_order": "antiferromagnetic"}, "notes_on_the_results": {"notes": ["In the calculated order, spins are parallel out to 2.77 Å, and opposed in all of the F–F pairs at 2.80 Å and in all at 2.90 Å. The real crystal's pattern can be another.", "It is an altermagnet, of g-wave type. No translation or inversion takes one spin's atoms to the other's, but a twofold rotation does. So the two spins' bands are split, with a sign that changes across four surfaces through Γ. Of the orders that were searched, the best that isn't an altermagnet lies 2.3 meV per Bi or F atom higher. An order that alternates from cell to cell is no altermagnet. For each of the 3 distinct ways to double the cell, the one that is most like this order was also run, with no atom moved from this order's own relaxed structure. The lowest of those, which alternates across the (101) planes, lies within 1 meV per Bi or F atom of it, which is too close to rank. The energy that is given for the best other order counts the lowest of the doubled cells too.", "The remaining notes are on the crystal's structure and ground state.", "In r²SCAN, a gap as narrow as this crystal's is often half the real one, or less.", "By the formula's charges, its Bi has a partly filled s shell, so in the real crystal those ions may split into two valences, and have no moments. In our tests the lowest forms of BaBiO₃, SrBiO₃ and BiO₂ had two Bi sites and no moments."]}, "run_times": {"this_property": ["r²SCAN single point with band energies (16 atoms, 256 k-points, bands at 504 k-points, spin-polarised): 36 s on 16 vCPUs (AMD EPYC).", "r²SCAN single point (16 atoms, 96 k-points, spin-polarised): 15 s on 4 vCPUs (AMD EPYC).", "r²SCAN single point, 3 runs (32 atoms, 48 k-points, spin-polarised): 10 to 24 s each on 16 vCPUs (AMD EPYC), summing to 46 s.", "Together these used 23 vCPU-minutes."]}}